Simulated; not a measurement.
{"formula": "HfCoSb", "space_group": "F-43m", "property": "relaxed structure and ground state", "method": {"name": "optB88-vdW", "program": "VASP 6.6.1", "in_general": "The crystal is relaxed with density functional theory in VASP, a plane-wave PAW code, using optB88-vdW, a nonlocal van der Waals functional, with spin. DFT starts from a learned potential's guess (PET-MAD or PET-OMat) where that lies near the starting structure, and from the starting structure too where the guess goes far. A few collinear magnetic orders are tried wherever a moment survives, and the relaxation keeps the starting symmetry unless such an order lowers it. All this is at 0 K, for perfectly ordered crystals, without zero-point energy, spin–orbit coupling or a Hubbard U. VASP gives the energies, forces and stresses, and our own optimiser moves the atoms and the cell, with the stress corrected for the finite cutoff."}, "structure": {"cell": {"a": 6.059}, "sites": [["Hf", "4a", 0, 0, 0], ["Co", "4c", 0.25, 0.25, 0.25], ["Sb", "4b", 0.5, 0.5, 0.5]], "relaxed_in": "optB88-vdW", "starting_structure": "a calculated one from the Open Quantum Materials Database", "before_relaxation": {"space_group": "F-43m", "cell": {"a": 6.026}, "sites": [["Hf", "4a", 0, 0, 0], ["Co", "4c", 0.25, 0.25, 0.25], ["Sb", "4b", 0.5, 0.5, 0.5]]}}, "values": {"volume_Å3_per_atom": 18.54, "density_g_per_cm3": 10.72, "formation_energy_eV_per_atom": -0.687, "band_gap_eV": 1.13, "least_direct_gap_eV": 1.86, "magnetic_order": "none"}, "notes_on_the_results": {"notes": ["Relaxed HfCoSb: space group F-43m, 3 atoms in the primitive cell, 18.54 Å³ per atom, 10.72 g/cm³", "Neighbours: Hf has 4 Co at 2.62 Å and 6 Sb at 3.03 Å. Co has 4 Sb at 2.62 Å and 4 Hf at 2.62 Å. Sb has 4 Co at 2.62 Å and 6 Hf at 3.03 Å.", "Formation energy: −0.687 eV per atom, from hcp Hf (space group P6_3/mmc), ferromagnetic hcp Co (space group P6_3/mmc) and rhombohedral Sb (space group R-3m).", "Magnetism: no moments survive from a start with parallel spins.", "Band gap (optB88-vdW): 1.13 eV, indirect, from Γ to X. The least direct gap is 1.86 eV, at a point near k = (1, 0.1, 0). Here k is in the reciprocal axes of the conventional cell."]}, "run_times": {"this_calculation": ["The learned potential PET-OMat, first guess at the structure, which DFT may not use (3 atoms): 12 s on 4 vCPUs (AMD EPYC).", "VASP, optB88-vdW single point, 2 runs (3 atoms): 19 s (7×7×7 k-mesh) and 23 s (5×5×5 k-mesh, spin-polarised, light settings) on 16 vCPUs (AMD EPYC).", "The learned potential PET-OMat, finite-difference Hessian to precondition DFT's relaxation (3 atoms): 10 s on 4 vCPUs (AMD EPYC).", "VASP, optB88-vdW relaxation (3 atoms, 5×5×5 k-mesh, 3 steps): 45 s on 16 vCPUs (AMD EPYC).", "VASP, optB88-vdW single point with band energies (3 atoms, 6×6×6 k-mesh, bands at 133 k-points): 43 s on 16 vCPUs (AMD EPYC).", "Together these used 36 vCPU-minutes."]}}